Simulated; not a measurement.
{"material": "amorphous SiO₂/largely crystalline HfO₂ with an oxide layer of 50% Ca and 50% Dy", "family": "dipole layers between amorphous silica and largely crystalline hafnia", "design": {"dopant": "Ca", "codopant": "Dy", "share": 50}, "added_cations_1e14_per_cm2": {"Ca": 3.63, "Dy": 3.63}, "method": "Learned potentials made this structure. NEP89 quenched the two films, and PET-MAD relaxed them, and then, with every mass set to 25 u, melted the middle of the stack at 5000 K, held it at 3200 K for 4.5 ps, cooled it to 1400 K in 9 ps and then to 100 K, and relaxed it. r²SCAN in our DFT code at 500 eV (PAW, Γ point, dipole correction) then relaxed it for up to 12 steps, towards 0.12 eV/Å. Atoms tagged 0 stayed where the potentials put them, and those tagged 2 moved as one body. The undoped stacks' and crystalline oxides' values were calculated beforehand in our DFT code, with the same PAW files. A threshold shift is the vacuum step of a blank, which is the same stack with a layer of HfO₂, less this stack's. The learned potential is poor for open 4f shells, so it melted Y in place of Dy, and only the DFT relaxation tells the two apart. There Dy is trivalent, with its 4f electrons held in the core, so their levels are left out of the gap.", "check_against_measurements": "This method missed its check: for six elements, differences between mean shifts were 0.32 V off, where 0.25 was allowed and predicting no change gives 0.44. That supports a large change's direction, and not its size. The other quantities are unchecked. No measured shift was compared for Ca. Measured with Dy alone, in other stacks: about −0.25 V from a 1 nm cap, of which an unknown share reached the interface (Van Elshocht et al., Journal of Vacuum Science and Technology B 27, 209, 2009).", "limits": "There is no silicon channel, gate metal or fixed charge, and the layer was put at the interface by hand. The potentials have no explicit long-range electrostatics. PET-MAD's energies favour large dipoles more than r²SCAN's do, so it probably exaggerates differences between layers. The slab's free faces can set its gap. The melt's height is fixed by an assumed volume for each oxide, which the added thickness mostly repeats.", "note": "This is one small glass. Its step scatters from glass to glass by 0.6 to 1.2 V, depending on the layer, so only the mean of many is a prediction. A state's shares are as our DFT code divides it among the atoms, and another division would give other shares.", "caution": "Some of these results are doubtful; see the notes after them.", "zero_of_the_shifts": "The blank only adds HfO₂ to HfO₂, which should shift nothing, yet its vacuum step lies 0.26 ± 0.05 V from that of the stack with no layer, for an unknown cause. So the zero of these shifts is unsure by about that much, and those from the blank were mostly more negative than the measured ones.", "threshold_shift_of_all_cells_V": {"mean": -0.68, "standard_error": 0.082, "cells": 128, "mean_from_the_stack_with_no_layer": -0.415}, "r2SCAN": {"vacuum_step_hafnia_less_silica_eV": -0.903, "slab_gap_eV": 4.298, "highest_filled_state_shares": {"O": 0.95, "Si": 0.0, "Hf": 0.05, "Ca": 0.0, "Dy": 0.0}, "lowest_empty_state_shares": {"O": 0.37, "Si": 0.0, "Hf": 0.62, "Ca": 0.01, "Dy": 0.0}, "threshold_shift_V": -0.799, "largest_force_left_eV_per_angstrom": 0.073, "dopants": {"Ca": {"effective_coordination_number": 4.86, "oxygen_bond_angstrom": 2.344, "share_of_its_oxygens_on_Si": 0.48, "share_of_its_oxygens_on_Hf": 0.67}, "Dy": {"effective_coordination_number": 4.83, "oxygen_bond_angstrom": 2.225, "share_of_its_oxygens_on_Si": 0.59, "share_of_its_oxygens_on_Hf": 0.41}}, "Si_O_Si_bridges": 39, "oxygens_on_one_Si": 18, "O_O_bonds": 0}, "structure_from_the_learned_potentials": {"cell_angstrom": [10.5, 10.5, 29.0], "elements": "O O O O O Si Si Si Si O Si Si O O O O O O O O Si Si O O Si Si O O O O Si O O Si Si O O Si O O Si Si Si Si O Si O O O O O O Si Si O O O Si O O O O O Si O O O O O Si O O Hf O Hf Hf Hf Hf O O O O O O O O O O O Hf O O O O O O O O O O O O O O Hf Hf Hf O O O O O Hf Hf Hf O O O O O Hf Hf Hf Hf Hf Hf O Hf O Hf Hf O O O O O Hf Hf O O Hf O O O O O Ca O Ca O Dy O Ca Ca O O O Dy O O Dy Dy", "tags": "011010011110010011100101011000111100001111111011100001110000000000111001221111211121211221222121121212211212212121211212122122221122111121222112111111111111111111", "positions_angstrom": [[1.5, 6.109, 8.745], [1.428, 2.989, 12.066], [3.118, 7.175, 15.358], [9.453, 1.032, 5.418], [0.743, 3.822, 14.524], [4.208, 8.184, 6.423], [9.647, 2.476, 6.213], [0.886, 10.106, 13.354], [2.909, 8.445, 14.378], [4.791, 10.102, 11.347], [9.249, 5.17, 11.313], [3.072, 6.487, 8.612], [7.533, 4.379, 8.114], [0.017, 5.098, 12.306], [8.498, 3.562, 5.799], [2.8, 2.696, 7.737], [2.21, 1.421, 10.07], [3.975, 2.155, 11.912], [6.14, 7.83, 12.09], [9.347, 2.106, 7.776], [7.524, 4.675, 6.528], [1.224, 4.293, 13.04], [7.769, 8.031, 7.857], [3.558, 3.12, 14.753], [6.704, 9.218, 7.886], [0.146, 6.914, 9.098], [8.134, 6.124, 12.05], [3.265, 4.152, 5.653], [8.193, 6.123, 6.143], [9.105, 8.671, 5.617], [2.468, 1.786, 11.669], [6.089, 2.108, 15.59], [9.332, 0.269, 9.915], [7.699, 2.069, 15.166], [9.963, 10.041, 5.929], [0.976, 9.902, 5.41], [5.645, 8.907, 6.702], [2.952, 1.328, 8.602], [6.596, 1.374, 10.393], [0.388, 0.159, 14.79], [7.778, 7.672, 12.324], [5.27, 9.183, 12.575], [9.772, 9.372, 10.734], [5.385, 1.249, 16.848], [9.684, 5.945, 9.951], [2.338, 2.895, 6.18], [5.694, 10.17, 16.504], [3.633, 6.589, 10.117], [8.566, 3.735, 10.978], [3.351, 7.867, 7.776], [0.69, 3.065, 6.048], [9.98, 10.101, 7.552], [4.397, 5.188, 6.291], [5.5, 0.211, 10.014], [6.023, 9.315, 9.345], [6.202, 1.694, 18.153], [5.934, 4.643, 6.088], [2.359, 10.478, 6.025], [3.961, 5.355, 7.859], [3.424, 9.337, 5.603], [2.252, 0.192, 7.657], [2.692, 1.472, 5.43], [4.458, 0.77, 8.865], [8.807, 7.499, 6.75], [10.143, 7.243, 7.613], [4.354, 6.725, 5.676], [0.25, 8.353, 9.956], [2.559, 5.235, 13.217], [7.562, 2.449, 13.6], [9.003, 0.622, 8.333], [7.481, 0.161, 7.903], [5.553, 4.397, 11.45], [3.911, 5.042, 23.161], [5.061, 3.291, 23.586], [2.08, 8.703, 19.196], [10.25, 4.222, 16.265], [3.412, 4.992, 15.297], [7.172, 9.237, 15.241], [10.311, 3.301, 23.59], [9.164, 0.494, 18.538], [9.206, 5.758, 15.785], [1.503, 3.23, 19.779], [2.619, 3.299, 23.537], [3.581, 9.582, 18.347], [5.381, 5.042, 21.772], [3.281, 9.66, 15.368], [8.835, 7.01, 19.242], [5.38, 8.544, 21.77], [10.307, 10.3, 23.585], [7.351, 8.302, 19.371], [7.865, 10.298, 23.536], [7.907, 8.548, 21.578], [5.382, 1.545, 21.767], [5.927, 7.869, 18.056], [2.616, 10.296, 23.533], [3.412, 7.0, 18.283], [3.852, 4.424, 19.12], [2.66, 1.551, 21.578], [1.866, 4.849, 16.843], [2.658, 8.549, 21.573], [0.782, 9.039, 17.606], [5.058, 10.294, 23.582], [5.056, 6.792, 23.585], [4.873, 5.334, 16.655], [5.161, 5.816, 18.58], [1.246, 10.3, 22.06], [7.635, 1.585, 19.478], [7.909, 5.046, 21.58], [10.307, 6.797, 23.586], [10.263, 10.08, 12.141], [7.864, 6.801, 23.536], [8.612, 8.837, 16.718], [6.5, 3.295, 22.06], [9.976, 10.37, 16.726], [1.249, 3.301, 22.062], [6.832, 10.226, 19.956], [6.441, 6.616, 20.052], [7.911, 1.55, 21.579], [1.239, 10.455, 19.919], [7.868, 3.298, 23.537], [1.943, 5.09, 18.894], [3.909, 8.544, 23.158], [9.159, 8.547, 23.164], [8.368, 4.927, 19.426], [6.495, 6.794, 22.061], [9.162, 5.047, 23.164], [2.615, 6.799, 23.529], [3.914, 1.544, 23.161], [3.883, 1.649, 17.19], [0.321, 1.682, 19.2], [6.497, 10.296, 22.06], [0.13, 8.549, 21.774], [6.749, 3.393, 20.005], [9.224, 2.92, 19.502], [1.315, 6.821, 19.793], [7.11, 5.166, 17.912], [9.163, 1.55, 23.165], [4.352, 8.46, 16.884], [0.132, 1.553, 21.774], [2.66, 5.044, 21.576], [1.244, 6.798, 22.057], [5.242, 5.161, 14.116], [5.957, 7.715, 15.528], [0.13, 5.048, 21.772], [3.969, 8.33, 13.111], [6.12, 10.035, 13.616], [10.033, 7.15, 17.401], [2.042, 0.581, 12.743], [4.034, 2.184, 19.457], [8.418, 8.619, 11.16], [6.848, 5.706, 15.676], [1.473, 8.614, 13.622], [2.376, 1.412, 15.579], [8.553, 1.626, 11.809], [8.283, 0.582, 15.476], [0.626, 1.655, 17.231], [10.216, 4.917, 18.255], [4.395, 6.09, 12.016], [8.159, 8.15, 13.802], [8.572, 3.107, 16.028], [6.635, 3.59, 9.846], [5.274, 3.047, 13.342]]}, "structure_after_r2SCAN": {"cell_angstrom": [10.5, 10.5, 29.0], "elements": "O O O O O Si Si Si Si O Si Si O O O O O O O O Si Si O O Si Si O O O O Si O O Si Si O O Si O O Si Si Si Si O Si O O O O O O Si Si O O O Si O O O O O Si O O O O O Si O O Hf O Hf Hf Hf Hf O O O O O O O O O O O Hf O O O O O O O O O O O O O O Hf Hf Hf O O O O O Hf Hf Hf O O O O O Hf Hf Hf Hf Hf Hf O Hf O Hf Hf O O O O O Hf Hf O O Hf O O O O O Ca O Ca O Dy O Ca Ca O O O Dy O O Dy Dy", "tags": "011010011110010011100101011000111100001111111011100001110000000000111001221111211121211221222121121212211212212121211212122122221122111121222112111111111111111111", "positions_angstrom": [[1.5, 6.109, 8.745], [1.391, 2.992, 11.9], [3.027, 7.133, 15.18], [9.453, 1.032, 5.418], [0.699, 3.671, 14.356], [4.208, 8.184, 6.423], [9.647, 2.476, 6.213], [0.827, 10.088, 13.248], [2.821, 8.406, 14.206], [4.69, 10.058, 11.269], [9.187, 5.157, 11.244], [3.072, 6.487, 8.612], [7.533, 4.379, 8.114], [-0.05, 5.073, 12.238], [8.498, 3.562, 5.799], [2.8, 2.696, 7.737], [2.132, 1.361, 10.01], [3.943, 2.115, 11.75], [6.103, 7.81, 12.004], [9.347, 2.106, 7.776], [7.524, 4.675, 6.528], [1.177, 4.258, 12.915], [7.769, 8.031, 7.857], [3.527, 3.111, 14.513], [6.704, 9.218, 7.886], [0.144, 6.906, 9.09], [8.07, 6.098, 11.996], [3.265, 4.152, 5.653], [8.193, 6.123, 6.143], [9.105, 8.671, 5.617], [2.424, 1.77, 11.576], [5.99, 2.084, 15.341], [9.315, 0.258, 9.894], [7.617, 2.085, 14.999], [9.963, 10.041, 5.929], [0.976, 9.902, 5.41], [5.645, 8.907, 6.702], [2.952, 1.328, 8.602], [6.591, 1.324, 10.409], [0.29, 0.138, 14.656], [7.735, 7.656, 12.248], [5.202, 9.141, 12.478], [9.736, 9.345, 10.683], [5.228, 1.263, 16.588], [9.648, 5.946, 9.905], [2.338, 2.895, 6.18], [5.572, 10.187, 16.302], [3.621, 6.629, 10.097], [8.513, 3.727, 10.886], [3.351, 7.867, 7.776], [0.69, 3.065, 6.048], [9.98, 10.101, 7.552], [4.397, 5.188, 6.291], [5.48, 0.19, 10.007], [6.021, 9.301, 9.338], [6.007, 1.805, 17.879], [5.934, 4.643, 6.088], [2.359, 10.478, 6.025], [3.961, 5.355, 7.859], [3.424, 9.337, 5.603], [2.252, 0.192, 7.657], [2.692, 1.472, 5.43], [4.458, 0.77, 8.865], [8.807, 7.499, 6.75], [10.143, 7.243, 7.613], [4.354, 6.725, 5.676], [0.252, 8.344, 9.94], [2.491, 5.221, 13.088], [7.537, 2.475, 13.438], [9.003, 0.622, 8.333], [7.481, 0.161, 7.903], [5.507, 4.373, 11.312], [3.819, 5.22, 22.789], [4.969, 3.469, 23.214], [1.947, 8.839, 18.945], [10.198, 4.204, 16.068], [3.396, 4.958, 15.127], [7.047, 9.243, 15.122], [10.219, 3.479, 23.218], [9.073, 0.646, 18.327], [9.214, 5.737, 15.476], [1.419, 3.379, 19.46], [2.527, 3.476, 23.165], [3.5, 9.578, 18.109], [5.29, 5.22, 21.4], [3.181, 9.638, 15.166], [8.84, 7.149, 18.977], [5.289, 8.722, 21.398], [10.216, 10.478, 23.213], [7.365, 8.482, 18.91], [7.774, 10.476, 23.164], [7.816, 8.726, 21.206], [5.29, 1.723, 21.395], [5.862, 7.897, 17.736], [2.524, 10.473, 23.161], [3.382, 6.929, 18.042], [3.818, 4.43, 18.838], [2.568, 1.728, 21.206], [1.85, 4.816, 16.58], [2.567, 8.727, 21.201], [0.656, 9.119, 17.328], [4.966, 10.472, 23.21], [4.964, 6.97, 23.213], [4.893, 5.298, 16.427], [5.196, 5.781, 18.351], [1.155, 10.478, 21.688], [7.51, 1.767, 19.135], [7.818, 5.224, 21.208], [10.215, 6.975, 23.214], [10.189, 10.086, 12.074], [7.772, 6.979, 23.164], [8.375, 8.933, 16.779], [6.408, 3.472, 21.688], [9.857, 10.467, 16.563], [1.158, 3.479, 21.69], [6.756, 10.378, 19.585], [6.461, 6.763, 19.692], [7.819, 1.728, 21.207], [1.16, 10.623, 19.57], [7.776, 3.476, 23.165], [1.975, 5.242, 18.607], [3.817, 8.721, 22.786], [9.067, 8.725, 22.792], [8.358, 5.117, 19.137], [6.404, 6.972, 21.689], [9.07, 5.225, 22.792], [2.523, 6.977, 23.157], [3.822, 1.722, 22.789], [3.714, 1.627, 16.896], [0.211, 1.866, 18.932], [6.406, 10.474, 21.688], [0.039, 8.727, 21.402], [6.641, 3.616, 19.622], [9.122, 3.094, 19.188], [1.234, 6.968, 19.476], [7.165, 5.323, 17.577], [9.071, 1.728, 22.793], [4.248, 8.418, 16.676], [0.04, 1.731, 21.402], [2.568, 5.222, 21.204], [1.153, 6.976, 21.685], [5.226, 5.123, 13.913], [5.842, 7.712, 15.245], [0.038, 5.226, 21.4], [3.901, 8.276, 12.969], [6.049, 10.032, 13.489], [9.957, 7.2, 17.082], [1.976, 0.599, 12.678], [3.868, 2.21, 19.142], [8.386, 8.578, 11.075], [6.83, 5.736, 15.394], [1.387, 8.58, 13.449], [2.221, 1.491, 15.294], [8.628, 1.642, 11.746], [8.196, 0.587, 15.288], [0.464, 1.789, 16.947], [10.215, 5.058, 17.969], [4.383, 6.066, 11.954], [8.117, 8.145, 13.726], [8.456, 3.123, 15.887], [6.597, 3.505, 9.778], [5.264, 3.016, 13.16]]}, "notes_on_the_results": {"known_limit": "Where our DFT code holds a lanthanide's 4f shell in the core, it uses pslibrary's PAW files with an added f projector. That projector was set by agreement with VASP, so a repeat in VASP isn't wholly independent. "}, "run_times": ["melt and quench of 2 cells with the learned potential PET-MAD, 64 runs (162 atoms): 2,986 to 5,353 s each on 4 vCPUs (AMD EPYC, Intel Xeon).", "r²SCAN relaxation in our DFT code, 128 runs (162 atoms): 137 to 1,012 s each on 16 vCPUs (AMD EPYC, Intel Xeon).", "HSE06 single point in our DFT code, 4 runs (162 atoms): 480 to 729 s each on 16 vCPUs (AMD EPYC)."]}